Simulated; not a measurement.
{"formula": "CdGe5Br12", "space_group": "C2/m", "property": "orbital make-up of the electronic states", "method": {"name": "r²SCAN+rVV10, with Löwdin's projections of the states", "program": "our DFT code", "known_error": "In our tests on 61 crystals, our DFT code and VASP agreed within 0.05 eV on a centre and 1 point on a share nine times in ten, but another choice of orbitals often changes a share by 10 to 60% of itself, and typically moves a centre by 0.1 eV, or by 0.3 for an early metal's d and 0.7 for a metal's p."}, "notes": ["Our DFT code projects the states on free atoms' orbitals, made orthogonal by Löwdin's method, and our own script averages over energy, so counts and shares are approximate.", "A shell's centre is the mean energy of the middle 80% of its filled states, over all its element's atoms, and its marks are the means around their 10% and 90% points. Its count includes its share of the bonds, so a formally empty shell has one too.", "In our tests against measurement (in arXiv:1505.05245 and arXiv:2007.11150), r²SCAN put the d states of Zn and Cd 1.6 to 3.2 eV too high.", "Energies are from the valence-band top, and states are counted down to −17 eV. A shell may have gaps between its marks, so its centre is a mean and needn't be a level. Weight in a distant band can pull a mark far out, and the centre too.", "The shares of the highest filled and the lowest empty state are means over any states that are degenerate with them. Those within 0.3 eV can differ, since a flatter band nearby can outweigh that state.", "The rest of the states lies in shells that aren't named, such as most elements' outer s, or in no orbital, as between the atoms. Most metals' empty p shells aren't projected on, so their neighbours' counts and shares take in part of that weight.", "These states are calculated without spin–orbit coupling, which would split Br 4p.", "The remaining notes are on the crystal's structure and ground state.", "The gap of a halide in r²SCAN+rVV10 is typically 25 to 35% too narrow, by our tests."], "structure": {"cell": {"a": 6.911, "b": 11.971, "c": 12.858, "beta": 100.33}, "sites": [["Cd", "2a", 0, 0, 0], ["Ge", "2d", 0, 0.5, 0.5], ["Ge", "4g", 0, 0.3333, 0], ["Ge", "4h", 0, 0.1667, 0.5], ["Br", "4i", 0.1241, 0, 0.3726], ["Br", "4i", 0.288, 0, 0.8737], ["Br", "8j", 0.2072, 0.165, 0.1263], ["Br", "8j", 0.1241, 0.3333, 0.3725]], "relaxed_in": "r²SCAN+rVV10", "starting_structure": "a calculated one from the Alexandria database"}, "values": {"filled_shells": {"Cd 4d": {"electrons_per_atom": 10.0, "centre_eV": -7.95, "lower_mark_eV": -8.0, "upper_mark_eV": -7.7}, "Ge 4s": {"electrons_per_atom": 2.0, "centre_eV": -6.06, "lower_mark_eV": -8.7, "upper_mark_eV": -0.3}, "Ge 4p": {"electrons_per_atom": 1.6, "centre_eV": null, "lower_mark_eV": null, "upper_mark_eV": -2.3}, "Br 4p": {"electrons_per_atom": 5.3, "centre_eV": -2.34, "lower_mark_eV": -4.5, "upper_mark_eV": -0.7}}, "shares_within_0.3_eV_of_the_valence_band_top_percent": {"Br 4p": 74, "Ge 4s": 24, "Ge 4p": 1, "the rest": 1}, "shares_within_0.3_eV_of_the_conduction_band_bottom_percent": {"Ge 4p": 77, "Br 4p": 8, "the rest": 15}, "shares_of_the_highest_filled_state_percent": {"Br 4p": 73, "Ge 4s": 25, "the rest": 2}, "shares_of_the_lowest_empty_state_percent": {"Ge 4p": 78, "Br 4p": 5, "the rest": 16}}, "ground_state": {"method": "r²SCAN+rVV10", "program": "our DFT code", "energy_above_hull_meV_per_atom": 15, "magnetic_order": "none"}, "notes_on_the_results": {"notes": ["Part of Ge 4p lies far down, among the s bands, which pull its lower mark down to −14.1 eV, and can pull its centre too, which comes out at −4.34 eV, so neither is given as a value."]}, "run_times": {"this_property": ["Our DFT code, r²SCAN+rVV10 single point with density of states (18 atoms, 75 k-points, 500-point k-mesh for the density of states): 85 s on 16 vCPUs (Intel Xeon)."]}}